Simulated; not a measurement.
{"molecule": "MoBr(CO)4", "what": "How bromotetracarbonylmolybdenum ionises, takes up an electron and breaks into ions, in the gas", "formula": "C4BrMoO4", "ligands": {"CO": "carbonyl"}, "about": "Each species is calculated as one molecule in vacuum, in its lowest form found. Molecules are chosen to fill series, and some have never been made.", "series": ["The ions of MBr(CO)4, in the gas", "The ions of Mo(CO)4X, in the gas", "The ions of MoBrₙ(CO)4, in the gas", "The ions of MoBr(CO)ₙ, in the gas", "Ions by the loss of Br from MBr(CO)4, in the gas", "Ions by the loss of X from Mo(CO)4X, in the gas", "Ions by the loss of Br from MoBr(CO)ₙ, in the gas", "Ions by the loss of CO from MBr(CO)4, in the gas", "Ions by the loss of CO from Mo(CO)4X, in the gas", "Ions by the loss of CO from MoBrₙ(CO)4, in the gas", "Ions by the loss of CO from MoBr(CO)ₙ, in the gas"], "method": {"program": "PySCF 2.15.1, with density fitting. Our own code converges most of its orbitals, by direct minimisation, moves the atoms, and does some of its sums in a faster order.", "structures": "Relaxed in ωB97X-D3(BJ) and def2-TZVP (def2-SVP on C and H past 12 atoms), with core potentials beyond Kr, and with diffuse s and p functions for an anion. Differences of its forces gave the harmonic vibrations. Hirshfeld's charges and spins rest on spherical, spin-restricted Hartree–Fock atoms in their ground configurations, with fractional fillings.", "search": "A neutral's shapes, conformers and spins were searched with the learned potential OrbMol-v2, and then with DFT. Each ion was relaxed in its likely spins, first in def2-SVP, from the neutral's structure, from forms that the potential proposed and, with up to 8 atoms, from stretched and bent ones. It's the lowest form that any start reached, even if its bonds changed. Other isomers weren't searched for, and may lie lower.", "energies": "Differences of single points on those structures, with all electrons and scalar relativity (X2C), in x2c-TZVPPall with diffuse s, p and d functions (on H, x2c-TZVPall with a diffuse s). Each electronic state is the lowest found in ωB97X-D3(BJ), and the other methods start from it. Open shells are unrestricted, and so is a singlet where that was found to lower it. The main method is ωB97M-V, whose VV10 term is added after convergence, and B2GP-PLYP is a double hybrid. Each species has the spin that is lowest in ωB97M-V, unless all three other functionals put another lower. PBE0, and r²SCAN more so, tend to spread a hole or an extra electron too widely, which makes such ions too stable. An anion counts only if it holds its electron, in ωB97M-V and at its own structure, since the energy of one that doesn't depends on the basis.", "shared_terms": "Every method's value includes the same spin–orbit shift, from two-component X2C with Boettger's screening, in a split-valence basis, with 30% exact and 70% non-collinear Slater exchange, whose spin part is scaled where a transition metal's spin would otherwise change. In tests that scaling itself lowered a state by up to 0.14 eV (2% of an ionisation energy), and which states had it isn't recorded. The shift can also miss much of a degenerate level's lowering, which matters most in small radicals of heavy metals. Adiabatic values and thresholds are for 0 K, with the same unscaled zero-point energies. Vertical ones have none. An affinity is positive where the anion lies below the neutral.", "neutrals_whose_search_was_refined_in_PBE0-D3(BJ)_in_dft": ["Mo(CO)4", "CO"]}, "checks_against_measurements": ["On 24 measured vertical ionisation energies of transition metals' compounds (d⁰ and d¹⁰ halides and oxides, metallocenes and two carbonyls), ωB97M-V is off by a mean of 0.22 eV (2.3%), which passes the limit of 5% that was set beforehand, as do its trends. It had no case like this one, so this counts as unchecked.", "On 23 measured adiabatic ionisation energies of transition metals' compounds (small oxides, carbonyls, Cp compounds and three monofluorides), ωB97M-V is off by a mean of 0.22 eV (2.9%), which passes the limit of 5% that was set beforehand, as do its trends. It had no case like this one, so this counts as unchecked.", "On 36 measured adiabatic electron affinities of transition metals' compounds (mostly oxides and carbonyls, with only two halides), ωB97M-V is off by a mean of 0.20 eV (9.8%), which passes the limit of 12% that was set beforehand, as do its trends. It had no case like this one, so this counts as unchecked.", "On 14 measured vertical detachment energies (two thirds of them of metal halides' closed-shell anions), ωB97M-V is off by a mean of 0.13 eV (2.7%), but that is too few to judge. It gave no value for 1 more. Its mean signed error is -2.0%, and its largest is 0.22 eV. Its differences between related molecules are 17% off, and 5 of the 5 that are clearly not zero have the right sign. The other methods' mean errors are PBE0-D3(BJ) 11.1% on 14, r²SCAN-D4 15.0% on 14, B2GP-PLYP-D3(BJ) 5.4% on 14, CCSD(T) 1.2% on 14.", "On 16 measured thresholds of dissociative ionisation (of halomethanes, three hydrides and three carbonyls), ωB97M-V is off by a mean of 0.25 eV (2.1%), which passes the limit of 3% that was set beforehand, as do its trends. It had no case like this one, so this counts as unchecked.", "Vertical affinities and the other thresholds have no check of their own."], "check_of_the_search": "120 of these molecules, of up to 25 atoms, were drawn at random and calculated again from other starts, with twice the search. Of 63 main-group ones, 59 kept their ionisation energies and adiabatic affinity within 0.05 eV (about 0.5% of an ionisation energy), and in 1 a value changed by over 0.2 eV or only one search found the ion. Of 57 with a transition metal, 54 kept their ionisation energies and adiabatic affinity within 0.05 eV (about 0.5% of an ionisation energy), and in none a value changed by over 0.2 eV or only one search found the ion.", "check_in_a_second_code": "Psi4 1.11 repeated ωB97M-V's single points for 56 small molecules drawn at random, from its own first guess and with no search for the electronic state. Of 99 adiabatic ionisation energies and affinities, 88 agree within 0.02 eV (about 0.2% of an ionisation energy, or 1% of an affinity), and 9 differ by over 0.1 eV. In 8 of those Psi4's total energies are the higher, as they would be if it stopped in a higher state. The median difference is 0.3 meV. ", "doubts": ["Some of these results are doubtful; see the notes after them."], "ionisation": {"vertical_ionisation_energy": {"eV": {"ωB97M-V": 8.32, "PBE0-D3(BJ)": 8.41, "r²SCAN-D4": 8.43, "B2GP-PLYP-D3(BJ)": 8.47}, "agreement": "They agree on its sign, and span 0.15 eV (2% of ωB97M-V's).", "of_which_eV": {"spin–orbit": -0.01}}, "adiabatic_ionisation_energy": {"eV": {"ωB97M-V": 7.91, "PBE0-D3(BJ)": 7.97, "r²SCAN-D4": 8.03, "B2GP-PLYP-D3(BJ)": 7.94}, "agreement": "They agree on its sign, and span 0.12 eV (2% of ωB97M-V's).", "of_which_eV": {"zero-point": 0.04, "spin–orbit": 0.0}}, "the_ion's_relaxation_from_the_neutral's_structure_in_ωB97M-V_eV": -0.45, "the_orbital_that_is_emptied_in_ωB97M-V": {"percent_on": {"Mo 4d": 54, "O 2p": 15, "Br 4p": 15, "C 2p": 11}, "rms_radius_Å": 2.0, "without_that_electron_it_is_a": "triplet"}}, "attachment": {"vertical_electron_affinity": {"eV": {"ωB97M-V": 2.98, "PBE0-D3(BJ)": 3.15, "r²SCAN-D4": 3.19, "B2GP-PLYP-D3(BJ)": 3.35}, "agreement": "They agree on its sign, and span 0.37 eV (12% of ωB97M-V's).", "of_which_eV": {"spin–orbit": 0.0}}, "adiabatic_electron_affinity": {"eV": {"ωB97M-V": 3.3, "PBE0-D3(BJ)": 3.54, "r²SCAN-D4": 3.62, "B2GP-PLYP-D3(BJ)": 3.75}, "agreement": "They agree on its sign, and span 0.45 eV (14% of ωB97M-V's).", "of_which_eV": {"zero-point": -0.02, "spin–orbit": 0.0}}, "anion's_vertical_detachment_energy": {"eV": {"ωB97M-V": 3.71, "PBE0-D3(BJ)": 3.83, "r²SCAN-D4": 3.82, "B2GP-PLYP-D3(BJ)": 4.07}, "agreement": "They agree on its sign, and span 0.36 eV (10% of ωB97M-V's).", "of_which_eV": {"spin–orbit": -0.01}}, "the_ion's_relaxation_from_the_neutral's_structure_in_ωB97M-V_eV": -0.33, "the_extra_electron's_orbital_in_the_relaxed_anion_in_ωB97M-V": {"percent_on": {"Mo 4d": 54, "O 2p": 20, "C 2p": 14, "Br 4p": 7}, "rms_radius_Å": 1.9, "without_that_electron_it_is_a": "doublet"}}, "breaking": {"a_threshold_is": "The least energy that an electron has to bring, for two parts at rest in their lowest forms. An ion can appear later than that, since no barrier or rate of breaking is calculated, and attachment happens only at the molecule's resonances, which aren't calculated either. A negative threshold means that the step gives out energy. To break a bond into neutrals or an ion pair, an electron usually has to excite the molecule first, which can take several eV more than the energy given. Only the breaks that are listed were calculated, and another, such as one within a ligand or the loss of H2 or HX, may need less.", "breaks": [{"parts": [{"species": "Mo(CO)4", "name": "tetracarbonylmolybdenum", "spins": {"Mo(CO)4": "singlet"}, "notes": ["Its ions weren't calculated here."]}, {"species": "Br", "name": "bromine atom", "spins": {"Br": "doublet", "Br⁺": "triplet", "Br⁻": "singlet"}, "in_ωB97M-V_eV": {"adiabatic ionisation energy": 11.71, "adiabatic electron affinity": 3.23}}], "thresholds": [{"bond dissociation energy at 0 K": "MoBr(CO)4 → Mo(CO)4 + Br", "eV": {"ωB97M-V": 2.64, "PBE0-D3(BJ)": 2.54, "r²SCAN-D4": 2.58, "B2GP-PLYP-D3(BJ)": 2.48}, "agreement": "They agree on its sign, and span 0.16 eV (6% of ωB97M-V's).", "of_which_eV": {"zero-point": 0.0, "spin–orbit": -0.15}}, {"dissociative ionisation": "e⁻ + MoBr(CO)4 → Mo(CO)4 + Br⁺ + 2 e⁻", "eV": {"ωB97M-V": 14.35, "PBE0-D3(BJ)": 14.29, "r²SCAN-D4": 14.4, "B2GP-PLYP-D3(BJ)": 14.15}, "agreement": "They agree on its sign, and span 0.25 eV (2% of ωB97M-V's).", "of_which_eV": {"zero-point": 0.0, "spin–orbit": -0.2}, "dissociation_energy_of_MoBr(CO)4⁺_into_these_in_ωB97M-V_eV": 6.44}, {"dissociative attachment": "e⁻ + MoBr(CO)4 → Mo(CO)4 + Br⁻", "eV": {"ωB97M-V": -0.59, "PBE0-D3(BJ)": -0.72, "r²SCAN-D4": -0.74, "B2GP-PLYP-D3(BJ)": -0.75}, "agreement": "They agree on its sign, and span 0.16 eV (27% of ωB97M-V's).", "of_which_eV": {"zero-point": 0.0, "spin–orbit": 0.01}, "dissociation_energy_of_MoBr(CO)4⁻_into_these_in_ωB97M-V_eV": 2.71}]}, {"parts": [{"species": "MoBr(CO)3", "name": "bromotricarbonylmolybdenum", "spins": {"MoBr(CO)3": "doublet", "MoBr(CO)3⁺": "triplet", "MoBr(CO)3⁻": "singlet"}, "in_ωB97M-V_eV": {"adiabatic ionisation energy": 8.11, "adiabatic electron affinity": 3.26}}, {"species": "CO", "name": "carbon monoxide", "spins": {"CO": "singlet", "CO⁺": "doublet"}, "in_ωB97M-V_eV": {"adiabatic ionisation energy": 14.21}, "notes": ["No form of CO⁻ was found that holds its electron and lies less than 1 eV above CO, in ωB97X-D3(BJ) and without zero-point energy."]}], "thresholds": [{"bond dissociation energy at 0 K": "MoBr(CO)4 → MoBr(CO)3 + CO", "eV": {"ωB97M-V": 0.99, "PBE0-D3(BJ)": 1.17, "r²SCAN-D4": 1.21, "B2GP-PLYP-D3(BJ)": 1.12}, "agreement": "They agree on its sign, and span 0.22 eV (22% of ωB97M-V's).", "of_which_eV": {"zero-point": -0.07, "spin–orbit": 0.0}}, {"dissociative ionisation": "e⁻ + MoBr(CO)4 → MoBr(CO)3⁺ + CO + 2 e⁻", "eV": {"ωB97M-V": 9.1, "PBE0-D3(BJ)": 9.54, "r²SCAN-D4": 9.66, "B2GP-PLYP-D3(BJ)": 9.57}, "agreement": "They agree on its sign, and span 0.56 eV (6% of ωB97M-V's).", "of_which_eV": {"zero-point": -0.09, "spin–orbit": -0.01}, "dissociation_energy_of_MoBr(CO)4⁺_into_these_in_ωB97M-V_eV": 1.19}, {"dissociative ionisation": "e⁻ + MoBr(CO)4 → MoBr(CO)3 + CO⁺ + 2 e⁻", "eV": {"ωB97M-V": 15.2, "PBE0-D3(BJ)": 15.15, "r²SCAN-D4": 15.04, "B2GP-PLYP-D3(BJ)": 15.15}, "agreement": "They agree on its sign, and span 0.16 eV (1% of ωB97M-V's).", "of_which_eV": {"zero-point": -0.07, "spin–orbit": 0.0}, "dissociation_energy_of_MoBr(CO)4⁺_into_these_in_ωB97M-V_eV": 7.29}, {"dissociative attachment": "e⁻ + MoBr(CO)4 → MoBr(CO)3⁻ + CO", "eV": {"ωB97M-V": -2.27, "PBE0-D3(BJ)": -2.3, "r²SCAN-D4": -2.33, "B2GP-PLYP-D3(BJ)": -2.59}, "agreement": "They agree on its sign, and span 0.32 eV (14% of ωB97M-V's).", "of_which_eV": {"zero-point": -0.06, "spin–orbit": 0.01}, "dissociation_energy_of_MoBr(CO)4⁻_into_these_in_ωB97M-V_eV": 1.03}, {"ion pair": "e⁻ + MoBr(CO)4 → MoBr(CO)3⁻ + CO⁺ + e⁻", "eV": {"ωB97M-V": 11.94, "PBE0-D3(BJ)": 11.68, "r²SCAN-D4": 11.51, "B2GP-PLYP-D3(BJ)": 11.43}, "agreement": "They agree on its sign, and span 0.51 eV (4% of ωB97M-V's).", "of_which_eV": {"zero-point": -0.05, "spin–orbit": 0.01}}]}], "notes": ["Some or all of the channels that give an ion of Mo(CO)4 are missing here, and they may need much less than those given."]}, "structures": [{"species": "MoBr(CO)4", "spin": "doublet", "⟨S²⟩_in_ωB97M-V": 0.76, "spins_relaxed": ["doublet", "quartet", "sextet"], "starts_relaxed": {"by the learned potential": 42, "by DFT": 4}, "in_ωB97X-D3(BJ)": {"parts": [{"part": "Mo", "count": 1, "Hirshfeld_charge_e": 0.34, "Hirshfeld_spin": 0.59}, {"part": "Br", "count": 1, "distances_Å": {"Mo–Br": 2.476}, "Hirshfeld_charge_e": -0.25, "Hirshfeld_spin": 0.08}, {"part": "CO", "count": 1, "distances_Å": {"Mo–C": 2.055}, "Hirshfeld_charge_e": -0.01, "Hirshfeld_spin": 0.01}, {"part": "CO", "count": 2, "distances_Å": {"Mo–C": 1.988}, "Hirshfeld_charge_e": -0.06, "Hirshfeld_spin": 0.12}, {"part": "CO", "count": 1, "distances_Å": {"Mo–C": 2.11}, "Hirshfeld_charge_e": 0.03, "Hirshfeld_spin": 0.07}], "angles_degrees": {"Br–Mo–C": [89, 91, 132, 134], "C–Mo–C": [84, 92, 96, 180]}, "zero_point_energy_eV": 0.908, "atoms_Å": "Mo 0.000 0.000 0.000; Br 1.181 1.614 1.459; C 1.459 -1.381 0.432; O 2.234 -2.184 0.630; C -1.250 -1.510 0.335; O -1.944 -2.382 0.578; C 0.296 -0.576 -1.877; O 0.521 -0.893 -2.950; C -1.495 1.421 -0.444; O -2.302 2.171 -0.691"}}, {"species": "MoBr(CO)4⁺", "spin": "singlet", "spins_relaxed": ["singlet", "triplet", "quintet"], "electronic_energies_of_other_low_spins_over_this_one_eV": {"triplet": {"ωB97M-V": 0.0, "PBE0-D3(BJ)": 0.21, "r²SCAN-D4": 0.28, "B2GP-PLYP-D3(BJ)": 0.29}}, "starts_relaxed": {"by the learned potential": 54, "by DFT": 7}, "in_ωB97X-D3(BJ)": {"parts": [{"part": "Mo", "count": 1, "Hirshfeld_charge_e": 0.54}, {"part": "Br", "count": 1, "distances_Å": {"Mo–Br": 2.355}, "Hirshfeld_charge_e": -0.02}, {"part": "CO", "count": 1, "distances_Å": {"Mo–C": 2.085}, "Hirshfeld_charge_e": 0.14}, {"part": "CO", "count": 1, "distances_Å": {"Mo–C": 2.055}, "Hirshfeld_charge_e": 0.12}, {"part": "CO", "count": 2, "distances_Å": {"Mo–C": 2.007}, "Hirshfeld_charge_e": 0.11}], "angles_degrees": {"Br–Mo–C": [98, 108, 132, 141], "C–Mo–C": [73, 75, 115, 120]}, "zero_point_energy_eV": 0.945, "atoms_Å": "Mo 0.000 0.000 0.000; Br 0.713 2.078 0.847; C 0.707 -1.930 -0.350; O 1.138 -2.953 -0.527; C -1.486 -1.291 0.593; O -2.319 -1.951 0.961; C 0.461 -0.055 -1.953; O 0.728 -0.027 -3.047; C -1.650 0.636 -0.937; O -2.563 1.034 -1.464"}}, {"species": "MoBr(CO)4⁻", "spin": "singlet", "spins_relaxed": ["singlet", "triplet"], "starts_relaxed": {"by the learned potential": 26, "by DFT": 3}, "in_ωB97X-D3(BJ)": {"parts": [{"part": "Mo", "count": 1, "Hirshfeld_charge_e": 0.21}, {"part": "Br", "count": 1, "distances_Å": {"Mo–Br": 2.598}, "Hirshfeld_charge_e": -0.42}, {"part": "CO", "count": 2, "distances_Å": {"Mo–C": 2.036}, "Hirshfeld_charge_e": -0.14}, {"part": "CO", "count": 2, "distances_Å": {"Mo–C": 1.921}, "Hirshfeld_charge_e": -0.26}], "angles_degrees": {"Br–Mo–C": [93, 137, 138], "C–Mo–C": [85, 87, 88, 173]}, "zero_point_energy_eV": 0.925, "atoms_Å": "Mo 0.000 0.000 0.000; Br 1.765 -1.171 -1.503; C -0.371 -1.683 1.084; O -0.667 -2.559 1.763; C 0.205 1.793 -0.943; O 0.229 2.849 -1.389; C -0.028 0.973 1.656; O -0.031 1.562 2.659; C -1.897 0.304 -0.016; O -3.046 0.481 -0.037"}}], "notes_on_the_results": {"doubts": ["ωB97M-V lies 0.43 eV outside the other functionals' range for e⁻ + MoBr(CO)4 → MoBr(CO)3⁺ + CO + 2 e⁻, so the main value is unsure. In smaller compounds of transition metals where it did so, CCSD(T) usually lay towards the others.", "The triplet of MoBr(CO)4⁺ lies too close to its singlet to be sure of its spin."]}, "run_times": ["search over shapes, conformers and spins, with the learned potential OrbMol-v2, 2 runs (8 to 10 atoms): 31 to 33 s each on 4 vCPUs (AMD EPYC, Intel Xeon).", "ωB97X-D3(BJ) relaxations of a neutral species, with its vibrations, and its single points in four functionals and with spin–orbit coupling, and its ions at that structure, its Hartree–Fock orbitals and its dipole in small fields, in PySCF, 2 runs (8 to 10 atoms): 3,268 to 3,498 s each on 8 vCPUs (AMD EPYC, Intel Xeon).", "search over the ions' shapes, conformers and spins, with the learned potential OrbMol-v2, 2 runs (8 to 10 atoms): 59 to 70 s each on 4 vCPUs (AMD EPYC).", "ωB97X-D3(BJ) relaxations of a cation, with its vibrations, and its single points in four functionals and with spin–orbit coupling, in PySCF, 2 runs (8 to 10 atoms): 4,192 to 6,838 s each on 8 vCPUs (AMD EPYC).", "ωB97X-D3(BJ) relaxations of an anion, with its vibrations, and its single points in four functionals and with spin–orbit coupling, in PySCF, 2 runs (8 to 10 atoms): 2,413 to 3,054 s each on 8 vCPUs (AMD EPYC).", "ωB97X-D3(BJ) relaxations of a neutral species, with its vibrations, and its single points in four functionals and with spin–orbit coupling, in PySCF (9 atoms): 640 s on 8 vCPUs (AMD EPYC).", "ωB97X-D3(BJ) relaxations of a neutral species, with its vibrations, and its single points in four functionals and with spin–orbit coupling, and its ions at that structure, its Hartree–Fock orbitals and its dipole in small fields, in PySCF, 2 runs (1 to 2 atoms): 18 to 21 s each on 4 vCPUs (AMD EPYC).", "ωB97X-D3(BJ) relaxations of a cation, with its vibrations, and its single points in four functionals and with spin–orbit coupling, in PySCF, 2 runs (1 to 2 atoms): 17 to 26 s each on 4 vCPUs (AMD EPYC).", "ωB97X-D3(BJ) relaxations of an anion, with its vibrations, and its single points in four functionals and with spin–orbit coupling, in PySCF (1 atoms): 22 s on 4 vCPUs (AMD EPYC).", "ωB97X-D3(BJ) relaxations of an anion, in PySCF (2 atoms): 14 s on 4 vCPUs (AMD EPYC)."]}